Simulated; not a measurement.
{"formula": "Fe3P6O20", "space_group": "C222_1", "property": "refractive index and optical absorption", "method": {"name": "r²SCAN+U by independent particles, moved to HSE06's gap, without excitons, local fields, phonons or spin–orbit coupling", "program": "dft", "known_error": "We have no test on magnets, and in our tests on 54 other crystals with direct gaps over 1.2 eV, it missed the refractive index measured below the gap by 3% on average."}, "notes": ["HSE06 can hold up moments and open a false gap in a compound that is really a metal, as many with one d electron or a mixed valence are.", "The onsets share the error of HSE06's gap. In our tests on 44 magnetic insulators of 3d metals, HSE06 missed the measured gap, mostly an edge of absorption, by 0.7 eV on average, and was usually too wide.", "Coordinates of k are in the reciprocal axes of the conventional cell.", "The remaining notes are on the crystal's structure and ground state.", "In our tests on oxides, the gap in r²SCAN with a U missed measured ones by 0.5 eV on average, and was about as often too wide as too narrow.", "r²SCAN+U can choose the wrong magnetic order, or give one to a crystal that really has none."], "caution": "Some of these results are doubtful; see the notes after them.", "values": {"refractive_index_at_long_wavelengths": 2.13, "electronic_permittivity": 4.71, "refractive_index_at_589_nm": 1.15, "refractive_index_at_589_nm_by_polarisation": {"along a": 1.5, "along b": 1.61, "along c": 0.35}, "birefringence_at_long_wavelengths": 0.895, "birefringence_at_589_nm": 1.259, "abbe_number": null, "onset_of_direct_absorption_at_1_per_μm_eV": 1.12, "onset_above_band_gap_eV": 0.07, "onset_of_direct_absorption_at_10_per_μm_eV": 1.23, "direct_absorption_at_589_nm_per_μm": 9.4, "efficiency_of_an_ideal_solar_cell_0.5_μm_thick_by_direct_absorption_percent": 29.8}, "structure": {"cell": {"a": 10.139, "b": 13.308, "c": 12.197}, "sites": [["Fe", "4a", 0.1444, 0, 0], ["Fe", "4b", 0, 0.2491, 0.25], ["Fe", "4b", 0, 0.7124, 0.25], ["P", "8c", 0.057, 0.2003, 0.5158], ["P", "8c", 0.2314, 0.1295, 0.6813], ["P", "8c", 0.2408, 0.0691, 0.227], ["O", "8c", 0.019, 0.2861, 0.5936], ["O", "8c", 0.0365, 0.1118, 0.9774], ["O", "8c", 0.0781, 0.2422, 0.4033], ["O", "8c", 0.1248, 0.3562, 0.2006], ["O", "8c", 0.1305, 0.1435, 0.2148], ["O", "8c", 0.1314, 0.3914, 0.771], ["O", "8c", 0.1382, 0.1831, 0.7571], ["O", "8c", 0.1948, 0.0133, 0.683], ["O", "8c", 0.198, 0.1589, 0.5576], ["O", "8c", 0.2422, 0.4894, 0.6196]], "relaxed_in": "r²SCAN+U (U = 2.5 eV on Fe)", "starting_structure": "a calculated one from the Materials Project"}, "ground_state": {"method": "r²SCAN+U", "program": "dft", "energy_above_hull_meV_per_atom": 47, "magnetic_order": "ferrimagnetic", "kind_of_order_is_decided_in_this_method": false}, "notes_on_the_results": {"notes": ["Every transition is moved up by 0.78 eV, which makes the least direct gap 1.08 eV, as in HSE06. The band gap in HSE06 is 1.05 eV, and without phonons nothing is absorbed between the two.", "The transition across r²SCAN+U's least direct gap, at the zone-boundary point k = (0, 1, 0), is forbidden or nearly so: its Kane energy 2|p|²/m is under 0.01 eV. No transition at that point up to 3.0 eV higher has a mean Kane energy of 1 eV.", "The polarisations' onsets lie close together: their spread, from where one reaches 1 per μm to where all do, is 0.03 eV.", "Up to 8 eV, the mean ε₂, smoothed by 0.1 eV, has peaks of 10 at 1.3 eV and 1.8 at 4.9 eV.", "Light of 589 nm lies above the direct gap, so the index there is the real part of a complex one, which we haven't tested and which can change fast with the wavelength. The mean index rises by 0.0845 from 656 to 486 nm, for an Abbe number of 1.8, which doesn't count, since the crystal absorbs at or near those wavelengths.", "The mean indices, the absorption, its onsets and the efficiency are from n and k averaged over the three principal polarisations, whose permittivities are the eigenvalues of the complex tensor. The electronic permittivity is the mean of those eigenvalues in the static limit, and so needn't be the mean index squared. At 589 nm the three polarisations have indices of 0.35, 1.50 and 1.61, and coefficients 4πk/λ of 24, 2.0 and 1.7 per μm. Where the polarisations differ much, a real film or powder can be far from their mean, depending on its grains' size and orientation. Strong transitions at lower photon energies push at least one polarisation's ε₁ near or below zero there. Local fields and those transitions' lifetimes would move and weaken that resonance, so the values at this wavelength are only rough.", "Sunlight (AM1.5G) offers 45.7 mA/cm² above the band gap of 1.05 eV, of which a film 500 nm thick on a mirror, with no reflection at its front, absorbs 42.9. With only the radiative loss of a perfect absorber with that gap, a film's efficiency would be 29.8%. That is as uncertain as the absorption near the edge.", "The shift exceeds the gap that it corrects, so the strength of the absorption near the edge is uncertain. Where that absorption is strong, the index is uncertain too, even at long wavelengths. In a magnet one shift for all transitions is crude, and those within an ion's own shell, which colour many such crystals, are missing.", "The remaining notes are on the crystal's structure and ground state.", "The magnetic order is undecided, since the lowest states are too close to rank with confidence."]}, "run_times": {"this_property": ["HSE06 single point with band energies (58 atoms, 8 k-points, bands at 3 k-points, spin-polarised): 2.1 min on 32 vCPUs (AMD EPYC).", "r²SCAN+U single point with independent-particle optics (58 atoms, 48 k-points, 24-point k-mesh for the optics, 408 bands, k·p interpolation between the k-points, spin-polarised): 3.6 min on 16 vCPUs (AMD EPYC).", "r²SCAN+U single point with independent-particle optics (58 atoms, 48 k-points, 1 k-point for the optics, 96 empty bands, spin-polarised): 3.6 min on 16 vCPUs (AMD EPYC).", "Together these used 3.1 vCPU-hours."]}}